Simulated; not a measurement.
{"formula": "CsAu2AsS4", "space_group": "I222", "property": "spin–orbit splittings at the band edges", "method": {"name": "r²SCAN with spin–orbit coupling", "program": "dft", "known_error": "In our tests on 11 semiconductors with no atom heavier than tellurium, r²SCAN's split-off energies were typically 5% under the measured ones (in Carrier and Wei, arXiv:cond-mat/0403409), while its gaps are usually too narrow, and its spin splittings have had only one test against measurement (Sakano et al., arXiv:1205.3005)."}, "notes": ["The bands, and so the gap, were made self-consistent with spin–orbit coupling, with no atom moved.", "Coordinates of k are in the reciprocal axes of the conventional cell.", "The remaining notes are on the crystal's structure and ground state.", "The gap in r²SCAN+rVV10 is typically 20 to 30% too narrow, by our tests."], "structure": {"cell": {"a": 6.18, "b": 8.133, "c": 8.877}, "sites": [["Cs", "2a", 0, 0, 0], ["Au", "4j", 0, 0.5, 0.1672], ["As", "2c", 0, 0, 0.5], ["S", "8k", 0.1937, 0.1614, 0.3525]], "relaxed_in": "r²SCAN+rVV10", "starting_structure": "a calculated one from the Alexandria database"}, "values": {"r²SCAN_gap_without_the_coupling_eV": 1.59, "r²SCAN_gap_with_the_coupling_eV": 1.52, "valence_top_at": "near k = (0.07, 0, 1)", "conduction_bottom_at": "near k = (0.1, 0.01, 0.99)", "valence_spin_splitting_meV": 40, "valence_spin_splitting_coefficient_α_eV_Å": 0.3, "conduction_spin_splitting_meV": 2}, "ground_state": {"method": "r²SCAN+rVV10", "program": "dft", "energy_above_hull_meV_per_atom": 40, "magnetic_order": "none"}, "notes_on_the_results": {"notes": ["Without the coupling, neither edge is a threefold level that lies clear of the other bands, so no split-off energy is given.", "Spins at the valence edge: the band's two branches lie 40 meV apart. The edge lies 0.068 Å⁻¹ from the zone-boundary point k = (0, 0, 1), where time reversal makes them meet, and 12 meV higher than the band there. Near that point they part by 2αk, with a linear coefficient α of 0.30 eV Å along [1 0 0], 0.20 along [0 0 1], and 0.15 at right angles to both. The spins point towards the point or away from it, in a radial pattern, one way where k lies along [0 1 0] and the other way where it lies across that. Their component along any one axis makes up at most 61% of their squared length, with each direction of k weighted by its splitting squared. Rashba's pattern makes up 0% of the spins' squared length, with the same weights.", "Spins at the conduction edge: the band's two branches lie 2.3 meV apart. The edge lies 0.107 Å⁻¹ from the zone-boundary point k = (0, 0, 1), where time reversal makes them meet, and 5.6 meV lower than the band there. That is more than the splitting, so the edge has been moved by something else, and no linear coefficient describes it. Close to that point the band's branches part by 2αk, with α of 0.15 eV Å along [0 0 1] and next to nothing across it, which doesn't count as the edge's."]}, "run_times": {"this_property": ["r²SCAN single point, 2 runs (8 atoms): 10 s (45 k-points) and 18 s (192 k-points) on 4 vCPUs (Intel Xeon).", "r²SCAN single point with band energies, 2 runs (8 atoms, 45 k-points): 9 s (bands at 4 k-points) and 20 s (bands at 51 k-points) on 4 vCPUs (Intel Xeon).", "r²SCAN+SOC single point with band energies (8 atoms, 45 k-points, with a search for the band edges over many further k-points): 16 s on 16 vCPUs (AMD EPYC).", "Together these used 8.1 vCPU-minutes."]}}